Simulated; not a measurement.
{"material": "amorphous SiO₂/largely crystalline HfO₂ with an oxide layer of Tl, at 3.6×10¹⁴ cations/cm²", "family": "thinner and thicker dipole layers between amorphous silica and largely crystalline hafnia", "design": {"dopant": "Tl", "codopant": null, "share": 50, "cations": 4}, "added_cations_1e14_per_cm2": {"Tl": 3.63}, "method": "Learned potentials made this structure. NEP89 quenched the two films, and PET-MAD relaxed them, and then, with every mass set to 25 u, melted the middle of the stack at 5000 K, held it at 3200 K for 4.5 ps, cooled it to 1400 K in 9 ps and then to 100 K, and relaxed it. r²SCAN at 500 eV (PAW, Γ point, dipole correction) then relaxed it for up to 12 steps, towards 0.12 eV/Å. Atoms tagged 0 stayed where the potentials put them, and those tagged 2 moved as one body. The undoped stacks' and crystalline oxides' values were calculated beforehand in the DFT code, with the same PAW files. A threshold shift is the vacuum step of a blank, which is the same stack with a layer of HfO₂, less this stack's. The blank's layer has as many cations as this one. What HSE06 adds to the blank is taken from a blank with eight. No cell was tested for whether bonds still join the silica to the hafnia.", "check_against_measurements": "At this dose the method failed its check. With La, Al and Y, mean shifts from the blank were 0.165 V off, where predicting no shift gives 0.166, though the three came out in the measured order. From the stack with no layer, which wasn't the check's zero, they were 0.05 V off. The measured values were interpolated or scaled from other doses, and the other elements and quantities are unchecked at this one. No measured shift was compared for Tl.", "limits": "There is no silicon channel, gate metal or fixed charge, and the layer was put at the interface by hand. The potentials have no explicit long-range electrostatics. PET-MAD's energies favour large dipoles more than r²SCAN's do, so it probably exaggerates differences between layers. The slab's free faces can set its gap. The melt's height is fixed by an assumed volume for each oxide, which the added thickness mostly repeats.", "note": "This is one small glass. Its step scatters from glass to glass by 0.6 to 1.2 V, depending on the layer, so only the mean of many is a prediction. A state's shares are as the DFT code divides it among the atoms, and another division would give other shares.", "zero_of_the_shifts": "The blank only adds HfO₂ to HfO₂, which should shift nothing, yet its vacuum step lies 0.21 ± 0.05 V from that of the stack with no layer, for an unknown cause. So the zero of these shifts is unsure by about that much, and those from the blank were mostly more negative than the measured ones.", "threshold_shift_of_all_cells_V": {"mean": -0.675, "standard_error": 0.078, "cells": 127, "mean_from_the_stack_with_no_layer": -0.463}, "r2SCAN": {"vacuum_step_hafnia_less_silica_eV": -0.514, "slab_gap_eV": 3.88, "highest_filled_state_shares": {"Si": 0.0, "O": 0.68, "Hf": 0.04, "Tl": 0.28}, "lowest_empty_state_shares": {"Si": 0.0, "O": 0.4, "Hf": 0.58, "Tl": 0.02}, "threshold_shift_V": -0.832, "largest_force_left_eV_per_angstrom": 0.119, "dopants": {"Tl": {"effective_coordination_number": 3.12, "oxygen_bond_angstrom": 2.61, "share_of_its_oxygens_on_Si": 0.33, "share_of_its_oxygens_on_Hf": 0.92}}, "Si_O_Si_bridges": 46, "oxygens_on_one_Si": 4, "O_O_bonds": 0}, "structure_from_the_learned_potentials": {"cell_angstrom": [10.5, 10.5, 28.0], "elements": "Si O Si O O Si Si O Si O O O O Si O Si O O O O Si O Si O O Si Si Si O O O O Si O O Si O O O Si O O O Si O Si O O O O O O O Si Si O O O O O O O Si Si Si O Si O O Si O O Hf Hf Hf Hf Hf O O O Hf Hf O Hf Hf O O O O O O Hf O O O O O O Hf Hf O Hf O O O O O O Hf O O O Hf O Hf O Hf Hf O O O O O Hf O Hf O O O O O Hf Hf O Hf Hf O O O O O O O O Tl Tl Tl Tl O O", "tags": "111100101001000000000101111000010101001010100010101100110001111111110011222122222111221121121212111112121112121222121121221212121221122121112122111111", "positions_angstrom": [[7.169, 4.801, 9.084], [5.977, 2.364, 11.722], [1.768, 0.666, 13.507], [1.536, 9.669, 12.778], [0.617, 8.298, 5.79], [5.634, 7.336, 8.471], [5.715, 3.948, 11.412], [6.863, 6.361, 8.921], [0.265, 8.916, 12.08], [8.092, 10.269, 7.867], [0.619, 5.64, 5.926], [5.156, 8.014, 9.844], [3.835, 1.949, 5.3], [0.667, 4.243, 6.756], [4.625, 6.351, 7.645], [8.202, 0.136, 6.272], [4.425, 3.103, 7.542], [7.179, 9.641, 5.46], [0.771, 4.534, 8.355], [8.822, 2.155, 8.501], [4.677, 1.736, 8.38], [5.876, 4.147, 9.814], [8.435, 2.931, 7.134], [2.653, 8.642, 9.421], [6.957, 4.733, 12.167], [3.161, 5.685, 11.375], [3.104, 0.862, 10.863], [1.352, 7.004, 6.386], [7.817, 1.752, 6.149], [5.42, 7.312, 5.299], [9.778, 3.491, 6.434], [0.297, 8.966, 10.446], [3.579, 0.453, 5.943], [8.56, 2.671, 11.957], [2.006, 3.444, 6.324], [3.793, 8.494, 10.558], [9.753, 10.49, 5.792], [1.272, 7.04, 8.02], [3.498, 7.276, 11.625], [5.799, 8.831, 5.865], [3.973, 9.978, 11.195], [2.869, 7.014, 5.838], [2.618, 1.474, 12.29], [7.788, 0.97, 8.915], [6.238, 1.427, 8.704], [0.658, 9.84, 6.288], [8.451, 4.583, 10.064], [2.009, 0.063, 5.733], [0.28, 6.162, 10.313], [0.725, 9.852, 7.897], [7.824, 0.645, 10.489], [0.328, 7.376, 12.616], [3.978, 0.544, 7.521], [3.627, 3.347, 6.146], [0.387, 5.949, 11.91], [1.784, 0.523, 9.983], [5.976, 8.555, 7.458], [4.214, 4.76, 5.547], [7.401, 4.099, 7.657], [1.839, 5.285, 12.233], [9.356, 9.469, 12.549], [3.962, 1.823, 9.865], [8.453, 4.254, 11.66], [1.306, 5.844, 9.118], [7.402, 1.513, 11.814], [4.326, 4.652, 11.85], [1.325, 9.602, 9.372], [9.654, 5.025, 12.406], [4.566, 9.791, 5.382], [4.319, 6.324, 6.042], [0.254, 1.12, 13.852], [2.767, 5.558, 9.795], [6.854, 4.446, 21.17], [9.442, 2.693, 22.268], [4.191, 9.695, 22.261], [5.044, 2.722, 18.408], [9.444, 9.692, 22.266], [8.295, 0.946, 22.694], [5.445, 6.194, 20.685], [2.723, 6.195, 20.881], [1.608, 4.446, 21.172], [8.126, 4.227, 17.506], [4.343, 4.828, 18.336], [0.322, 2.802, 18.577], [9.441, 6.192, 22.268], [5.485, 4.449, 22.644], [9.607, 7.728, 18.044], [1.536, 4.554, 19.067], [0.235, 7.948, 22.634], [4.326, 7.578, 18.371], [3.842, 9.782, 16.945], [1.608, 7.946, 21.164], [2.684, 0.709, 14.825], [8.293, 4.446, 22.696], [6.491, 9.77, 16.968], [0.234, 4.441, 22.642], [9.422, 4.509, 19.025], [8.129, 1.396, 15.418], [5.905, 6.266, 18.567], [2.613, 0.916, 17.04], [8.938, 10.083, 17.897], [6.857, 7.941, 21.166], [6.59, 2.866, 17.064], [2.72, 2.698, 20.884], [9.706, 5.105, 16.615], [3.982, 2.439, 16.763], [6.76, 4.464, 19.067], [0.196, 2.688, 20.686], [7.953, 8.341, 17.054], [7.975, 6.192, 20.874], [6.78, 8.068, 19.004], [5.442, 2.704, 20.685], [6.858, 0.946, 21.166], [2.72, 9.696, 20.873], [0.278, 9.483, 18.469], [5.484, 0.947, 22.633], [9.022, 0.155, 14.24], [5.069, 9.75, 18.464], [8.294, 7.939, 22.694], [9.041, 2.375, 17.836], [7.97, 2.697, 20.879], [3.044, 7.949, 22.691], [1.158, 9.864, 16.818], [4.191, 2.697, 22.271], [1.504, 7.79, 19.076], [1.605, 0.945, 21.167], [7.36, 0.514, 13.046], [3.044, 0.944, 22.692], [1.733, 6.156, 17.021], [0.193, 9.697, 20.68], [5.485, 7.946, 22.637], [0.032, 5.994, 18.233], [7.646, 1.023, 17.27], [3.044, 4.449, 22.701], [4.193, 6.196, 22.27], [2.893, 6.196, 18.56], [5.444, 9.691, 20.678], [8.565, 8.96, 15.259], [1.272, 2.512, 16.918], [6.438, 0.996, 18.974], [0.2, 6.191, 20.687], [3.919, 0.982, 18.791], [0.234, 0.941, 22.64], [7.967, 9.693, 20.884], [2.64, 8.276, 15.42], [5.041, 1.96, 14.621], [7.212, 8.267, 12.694], [1.352, 4.224, 15.201], [7.204, 6.279, 17.034], [1.161, 0.91, 18.993]]}, "structure_after_r2SCAN": {"cell_angstrom": [10.5, 10.5, 28.0], "elements": "Si O Si O O Si Si O Si O O O O Si O Si O O O O Si O Si O O Si Si Si O O O O Si O O Si O O O Si O O O Si O Si O O O O O O O Si Si O O O O O O O Si Si Si O Si O O Si O O Hf Hf Hf Hf Hf O O O Hf Hf O Hf Hf O O O O O O Hf O O O O O O Hf Hf O Hf O O O O O O Hf O O O Hf O Hf O Hf Hf O O O O O Hf O Hf O O O O O Hf Hf O Hf Hf O O O O O O O O Tl Tl Tl Tl O O", "tags": "111100101001000000000101111000010101001010100010101100110001111111110011222122222111221121121212111112121112121222121121221212121221122121112122111111", "positions_angstrom": [[7.152, 4.8, 9.084], [5.944, 2.414, 11.685], [1.689, 0.926, 13.485], [1.481, 9.872, 12.844], [0.617, 8.298, 5.79], [5.634, 7.336, 8.471], [5.677, 3.998, 11.399], [6.863, 6.361, 8.921], [0.216, 9.082, 12.164], [8.092, 10.269, 7.867], [0.619, 5.64, 5.926], [5.089, 8.031, 9.808], [3.835, 1.949, 5.3], [0.667, 4.243, 6.756], [4.625, 6.351, 7.645], [8.202, 0.136, 6.272], [4.425, 3.103, 7.542], [7.179, 9.641, 5.46], [0.771, 4.534, 8.355], [8.822, 2.155, 8.501], [4.677, 1.736, 8.38], [5.84, 4.18, 9.8], [8.435, 2.931, 7.134], [2.551, 8.656, 9.494], [6.913, 4.793, 12.145], [3.119, 5.73, 11.395], [3.083, 0.922, 10.848], [1.352, 7.004, 6.386], [7.817, 1.752, 6.149], [5.42, 7.312, 5.299], [9.778, 3.491, 6.434], [0.203, 9.154, 10.518], [3.579, 0.453, 5.943], [8.525, 2.74, 11.967], [2.006, 3.444, 6.324], [3.753, 8.528, 10.568], [9.753, 10.49, 5.792], [1.272, 7.04, 8.02], [3.484, 7.313, 11.641], [5.799, 8.831, 5.865], [3.926, 10.023, 11.184], [2.869, 7.014, 5.838], [2.586, 1.609, 12.232], [7.788, 0.97, 8.915], [6.238, 1.427, 8.704], [0.658, 9.84, 6.288], [8.433, 4.595, 10.06], [2.009, 0.063, 5.733], [0.259, 6.236, 10.303], [0.725, 9.852, 7.897], [7.817, 0.688, 10.5], [0.327, 7.508, 12.597], [3.978, 0.544, 7.521], [3.627, 3.347, 6.146], [0.35, 6.068, 11.909], [1.778, 0.601, 9.938], [5.976, 8.555, 7.458], [4.214, 4.76, 5.547], [7.401, 4.099, 7.657], [1.783, 5.364, 12.245], [9.328, 9.599, 12.726], [3.971, 1.852, 9.852], [8.417, 4.325, 11.667], [1.284, 5.856, 9.125], [7.367, 1.584, 11.798], [4.283, 4.688, 11.843], [1.267, 9.668, 9.411], [9.593, 5.158, 12.389], [4.566, 9.791, 5.382], [4.319, 6.324, 6.042], [0.167, 1.39, 13.765], [2.737, 5.581, 9.814], [6.616, 5.079, 21.228], [9.204, 3.326, 22.327], [3.954, 10.328, 22.319], [4.868, 3.336, 18.426], [9.206, 10.326, 22.324], [8.057, 1.579, 22.752], [5.207, 6.827, 20.744], [2.486, 6.828, 20.939], [1.37, 5.079, 21.23], [7.913, 4.851, 17.56], [4.122, 5.428, 18.387], [0.123, 3.421, 18.628], [9.203, 6.825, 22.326], [5.248, 5.082, 22.703], [9.366, 8.357, 18.209], [1.304, 5.182, 19.129], [-0.003, 8.581, 22.693], [4.105, 8.173, 18.4], [3.65, 10.384, 17.043], [1.37, 8.579, 21.223], [2.556, 1.115, 14.828], [8.056, 5.079, 22.754], [6.301, 10.386, 17.015], [-0.003, 5.074, 22.7], [9.21, 5.12, 19.076], [8.036, 1.792, 15.388], [5.664, 6.87, 18.638], [2.428, 1.515, 17.093], [8.735, 10.705, 17.953], [6.619, 8.574, 21.224], [6.426, 3.472, 17.052], [2.483, 3.331, 20.943], [9.456, 5.783, 16.671], [3.849, 2.986, 16.745], [6.526, 5.056, 19.107], [-0.041, 3.321, 20.744], [7.732, 8.931, 17.184], [7.738, 6.825, 20.933], [6.528, 8.7, 19.07], [5.204, 3.337, 20.743], [6.62, 1.579, 21.225], [2.483, 10.33, 20.931], [0.067, 10.108, 18.534], [5.246, 1.58, 22.692], [8.942, 0.478, 14.29], [4.9, 10.383, 18.533], [8.057, 8.572, 22.752], [8.88, 3.01, 17.792], [7.732, 3.33, 20.938], [2.807, 8.582, 22.75], [0.964, 10.464, 16.881], [3.954, 3.33, 22.329], [1.286, 8.412, 19.132], [1.368, 1.578, 21.225], [7.303, 0.636, 13.07], [2.806, 1.577, 22.75], [1.501, 6.769, 17.09], [-0.044, 10.33, 20.739], [5.247, 8.579, 22.696], [-0.198, 6.629, 18.305], [7.48, 1.64, 17.258], [2.806, 5.082, 22.76], [3.955, 6.829, 22.329], [2.663, 6.804, 18.621], [5.206, 10.324, 20.736], [8.402, 9.342, 15.356], [1.139, 3.171, 16.995], [6.246, 1.636, 18.994], [-0.038, 6.824, 20.746], [3.707, 1.634, 18.843], [-0.003, 1.574, 22.698], [7.73, 10.326, 20.942], [2.606, 8.843, 15.508], [4.872, 2.433, 14.637], [7.204, 8.389, 13.078], [1.019, 4.883, 15.274], [6.972, 6.906, 17.125], [0.938, 1.533, 19.045]]}, "run_times": ["melt and quench of 2 cells with the learned potential PET-MAD, 64 runs (150 atoms): 1,851 to 4,333 s each on 4 vCPUs (AMD EPYC, Intel Xeon).", "r²SCAN relaxation, 127 runs (150 atoms): 107 to 1,980 s each on 16 vCPUs (AMD EPYC, Intel Xeon).", "HSE06 single point, 4 runs (150 atoms): 478 to 861 s each on 16 vCPUs (AMD EPYC, Intel Xeon)."]}